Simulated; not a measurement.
{"formula": "MnTiO3", "space_group": "R-3", "property": "relaxed structure and ground state", "method": {"name": "vdW-DF-cx", "program": "VASP 6.6.1", "in_general": "The crystal is relaxed with density functional theory in VASP, a plane-wave PAW code, using vdW-DF-cx, a nonlocal van der Waals functional, with spin. DFT starts from a learned potential's guess (PET-MAD or PET-OMat) where that lies near the starting structure, and from the starting structure too where the guess goes far. A few collinear magnetic orders are tried wherever a moment survives, and the relaxation keeps the starting symmetry unless such an order lowers it. All this is at 0 K, for perfectly ordered crystals, without zero-point energy, spin–orbit coupling or a Hubbard U. VASP gives the energies, forces and stresses, and our own optimiser moves the atoms and the cell, with the stress corrected for the finite cutoff.", "caveats": ["This functional's exchange is a GGA's, which makes a magnetic insulator's gap far too narrow, or closes it. In our test rev-vdW-DF2 gave NiCl₂ 1.0 eV, where HSE06 gave 4.2."]}, "notes": ["This functional's exchange is a GGA's, which makes a magnetic insulator's gap far too narrow, or closes it. In our test rev-vdW-DF2 gave NiCl₂ 1.0 eV, where HSE06 gave 4.2."], "structure": {"cell": {"a": 5.094, "c": 14.118}, "sites": [["Mn", "6c", 0, 0, 0.1428], ["Ti", "6c", 0, 0, 0.3529], ["O", "18f", 0.0162, 0.3715, 0.9214]], "relaxed_in": "vdW-DF-cx", "starting_structure": "a measured one from the Crystallography Open Database", "before_relaxation": {"space_group": "R-3", "cell": {"a": 5.139, "c": 14.286}, "sites": [["Mn", "6c", 0, 0, 0.1398], ["Ti", "6c", 0, 0, 0.3522], ["O", "18f", 0.0133, 0.3759, 0.9241]]}}, "values": {"volume_Å3_per_atom": 10.57, "density_g_per_cm3": 4.74, "formation_energy_eV_per_atom": -2.53, "band_gap_eV": 1.23, "least_direct_gap_eV": 1.35, "magnetic_order": "antiferromagnetic", "net_spin_moment_μB_per_formula_unit": 0.0, "largest_atomic_spin_moment_μB": 3.86}, "measured": ["Measured at an unlisted temperature: a = 5.139 Å and c = 14.286 Å (Liferovich and Mitchell, Physics and Chemistry of Minerals, 2005; COD 9007384). The relaxed volume is 2.9% smaller. In the measured cell, the relaxed fractional coordinates put every atom within 0.06 Å of its measured place."], "notes_on_the_results": {"notes": ["Relaxed MnTiO₃: space group R-3, 10 atoms in the primitive cell, 10.57 Å³ per atom, 4.74 g/cm³", "Neighbours: Mn has 6 O (3 at 2.06 and 3 at 2.22 Å) [MnO₆ octahedron, angles 75 to 102°]. Ti has 6 O (3 at 1.89 and 3 at 2.09 Å) [TiO₆ octahedron, uneven bonds, angles 81 to 102°]. O has 2 Ti at 1.89 and 2.09 Å and 2 Mn at 2.06 and 2.22 Å. The shortest Mn–Ti distance is 2.97 Å, Ti–Ti 2.99 Å and Mn–Mn 3.02 Å.", "Formation energy: −2.530 eV per atom, from antiferromagnetic fcc Mn (space group Fm-3m, not its usual form), ω-Ti (space group P6/mmm; vdW-DF-cx puts this form 14 meV per atom lower than hcp Ti) and O₂ molecules.", "Magnetism: antiferromagnetic, with no net moment. Spins are opposed in all of the Mn–Mn pairs at 3.02 Å and in all at 4.03 Å. The spins form alternating (012) layers, 1.6 to 2.1 Å apart. The moments within atomic spheres, whose radii are about 0.4 of each atom's shortest bond and so grow with it, are Mn ±3.86 μB.", "This is the lowest state found from eight collinear starts. On the structure relaxed from parallel spins, rougher runs with fewer k-points give the states these energies in meV per Mn, by the share of Mn–Mn pairs that are opposed: this order (all at 3.05 Å and all at 3.92 Å), −74; all at 3.05 Å and none at 3.92 Å, −69; 2/3 at 3.05 Å and none at 3.92 Å, −60; 2/3 at 3.05 Å and all at 3.92 Å, −53; parallel, 0. With each relaxed and with the full k-points, this state lies 80 meV per Mn below parallel spins. The list leaves out further states, from −39 up.", "Band gap (vdW-DF-cx): 1.23 eV, indirect, from a point near k = (0.42, −0.04, 0.76) to the zone-boundary point k = (0, 0.5, 1). The least direct gap is 1.35 eV, at a point near k = (0.49, −0.09, 0.72). Here k is in the reciprocal axes of the conventional cell."]}, "run_times": {"this_calculation": ["VASP, vdW-DF-cx single point, 7 runs (10 atoms, spin-polarised): from 53 s (50 k-points, light settings) to 2.5 min (6×6×6 k-mesh) on 16 vCPUs, summing to 9.6 min.", "VASP, vdW-DF-cx single point, 6 runs (20 atoms, spin-polarised, light settings): from 91 s (49 k-points) to 4.2 min (64 k-points) on 32 vCPUs, summing to 18 min.", "The learned potential PET-OMat, finite-difference Hessian to precondition DFT's relaxation, 3 runs (10 atoms): 12 to 14 s each on 4 vCPUs (Intel Xeon), summing to 39 s.", "VASP, vdW-DF-cx relaxation, 3 runs (10 atoms, spin-polarised): from 3.3 min (50 k-points, 4 steps) to 4.0 min (98 k-points, 3 steps) on 16 vCPUs (AMD EPYC), summing to 11 min.", "VASP, vdW-DF-cx single point with band energies (10 atoms, 6×6×6 k-mesh, bands at 173 k-points, spin-polarised): 7.8 min on 16 vCPUs (Intel Xeon).", "Together these used 17 vCPU-hours."]}}